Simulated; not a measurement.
{"formula": "TaNiIrPt", "space_group": "I-4m2", "property": "optical response and colour of a metal", "method": {"name": "r²SCAN", "program": "dft", "known_error": "In our tests on 21 metals, its reflectance near 633 nm missed the measured one by 4 percentage points in the median, but by 19 to 28 in copper, TiN and AuAl₂, and in an earlier test by 38 in VN."}, "notes": ["The spectrum is that of independent particles, without local fields or spin–orbit coupling. The free electrons' damping isn't calculated, but taken as 0.1 eV. The transitions between bands are smeared by 0.1 eV, and their lifetimes, which would smooth peaks and dips, are left out.", "A reflectance is a flat surface's at normal incidence, and the colour is that of its mirror reflection in daylight. They and ε are means over polarisations. The film is free-standing and has that mean ε, and the sunlight is AM1.5G. The sphere is far smaller than the wavelength, and a value for a range is a mean over photon energy. The dip is the lowest clear local minimum from 390 to 750 nm, and its place is only rough.", "The lowest plasmon is taken as the first energy at which ε₁ rises through zero with an ε₂ under 2, or under 5 if that zero is sharp. The strongest peak of energy loss can lie far higher. Over 8 eV ε₁ often grazes zero, so the plasmon can be many eV wide, and another zero could have counted. Its energy hasn't been tested against measurement."], "values": {"unscreened_plasma_energy_of_free_electrons_eV": 4.69, "least_unscreened_plasma_energy_over_polarisations_eV": 4.27, "polarisation_of_plasmon_and_onset": "along c", "lowest_plasmon_eV": 15.72, "interband_onset_eV": null, "reflectance_percent": {"450 nm": 56, "550 nm": 49, "633 nm": 50, "650 nm": 49}, "permittivity_at_633_nm": {"ε1": 9.8, "ε2": 20}, "dip_in_reflectance": {"wavelength_nm": 710, "reflectance_percent": 47}, "interband_ε2": {"0.5 eV": 57, "0.75 eV": 38, "1 eV": 32, "1.25 eV": 23, "1.5 eV": 22, "2 eV": 19, "3 eV": 25, "5 eV": 11}, "colour_CIELAB": {"L*": 76, "a*": 1, "b*": -6, "C*": 6}, "sunlight_absorbed_by_an_opaque_piece_percent": 44, "daylight_through_a_10_nm_film_percent": 20, "width_of_hyperbolic_range_eV": 0.0, "absorption_of_a_small_sphere_in_water_um2_per_um3": {"400 to 700 nm": 8.0, "700 to 1350 nm": 5.4}, "mean_interband_ε2_from_800_to_2500_nm": 33}, "structure": {"cell": {"a": 3.888, "c": 7.579}, "sites": [["Ta", "2a", 0, 0, 0], ["Ni", "2b", 0, 0, 0.5], ["Ir", "2c", 0, 0.5, 0.25], ["Pt", "2d", 0, 0.5, 0.75]], "relaxed_in": "r²SCAN", "starting_structure": "a calculated one from the Alexandria database"}, "ground_state": {"method": "r²SCAN", "program": "dft", "energy_above_hull_meV_per_atom": 57, "magnetic_order": "none"}, "notes_on_the_results": {"notes": ["The free electrons' plasma energy is 4.69 eV (4.3 across c and 5.4 along c). The plasmon is given for light polarised along c, where the crystal conducts best. That polarisation's ε₁ first rises through zero at 1.25 eV, but with an ε₂ of 19 that is too damped to count as a plasmon. The lowest zero that is sharp, or has little loss, is the plasmon at 15.72 eV.", "Up to 8 eV, the mean ε₂ of the transitions between bands has a local peak of 29 at 2.7 eV. For light polarised along c, the ε₂ of the transitions between bands is already over 1 at 0.3 eV, the lowest energy that is looked at, so no onset is given. A clear window, in which it stays under 1 just above the plasmon, is looked for only where the plasmon lies under 5 eV.", "At 633 nm, by axis, ε is 14 + 17i across c and 1.4 + 27i along c. Depending on the polarisation, it reflects 46% across c and 58% along c, a contrast of 12 points.", "The absorption of a small sphere of it in water has no strong, clear peak between 0.5 and 5 eV, but rises to 45 μm² per μm³ by 5 eV. The sphere's plasmon needs ε₁ near −3.5 and a small ε₂.", "From 3.66 eV to 3.78 eV, ε₁ is negative for one polarisation and positive for another, and that is the widest of several such stretches. But to count as hyperbolic it has to be larger in size than ε₂ in both, and no such range is 0.05 eV wide. Within that stretch it comes nearest at 3.73 eV, where ε is −2.6 + 30i across c and 2.9 + 31i along c."]}, "run_times": {"this_property": ["r²SCAN single point with independent-particle optics (4 atoms, 1,024 k-points, 73 bands, k·p interpolation between the k-points): 65 s on 4 vCPUs (AMD EPYC)."]}}